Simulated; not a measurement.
{"formula": "Cu2SbAs", "space_group": "Amm2", "property": "band gap", "method": {"name": "HSE06, without phonons or spin–orbit coupling, but for the values that name the coupling", "program": "dft", "known_error": "In our tests HSE06 closed several narrow gaps, of up to 0.3 eV, and an optical one of 0.75 eV. A zero can also be false where the real crystal has a lower symmetry."}, "values": {"band_gap_eV": 0.0, "band_gap_with_spin_orbit_eV": 0.0}, "structure": {"cell": {"a": 4.394, "b": 4.498, "c": 7.779}, "sites": [["Cu", "2a", 0, 0, 0], ["Cu", "2b", 0.5, 0, 0.1545], ["Sb", "2a", 0, 0, 0.3365], ["As", "2b", 0.5, 0, 0.8362]], "relaxed_in": "r²SCAN", "starting_structure": "a calculated one from the Alexandria database"}, "ground_state": {"method": "r²SCAN", "program": "dft", "energy_above_hull_meV_per_atom": 95, "band_gap_eV": 0.0, "band_gap_with_spin_orbit_eV": 0.0, "magnetic_order": "none"}, "notes_on_the_results": {"notes": ["When HSE06 is made self-consistent with spin–orbit coupling, there is still no gap."]}, "run_times": {"this_property": ["HSE06 single point with band energies (4 atoms, 180 k-points, bands at 9 k-points): 14 s on 16 vCPUs (AMD EPYC).", "r²SCAN+SOC single point with band energies (4 atoms, 360 k-points, with a search for the band edges over many further k-points): 17 s on 16 vCPUs (AMD EPYC).", "HSE06+SOC single point with band energies (4 atoms, 180 k-points, bands at 4 k-points): 88 s on 16 vCPUs (AMD EPYC).", "Together these used 32 vCPU-minutes."]}}